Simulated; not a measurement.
{"formula": "PdAuGa", "space_group": "P-62m", "property": "optical response and colour of a metal", "method": {"name": "r²SCAN", "program": "dft", "known_error": "In our tests on 21 metals, its reflectance near 633 nm missed the measured one by 4 percentage points in the median, but by 19 to 28 in copper, TiN and AuAl₂, and in an earlier test by 38 in VN."}, "notes": ["The spectrum is that of independent particles, without local fields or spin–orbit coupling. The free electrons' damping isn't calculated, but taken as 0.1 eV. The transitions between bands are smeared by 0.1 eV, and their lifetimes, which would smooth peaks and dips, are left out.", "A reflectance is a flat surface's at normal incidence, and the colour is that of its mirror reflection in daylight. They and ε are means over polarisations. The film is free-standing and has that mean ε, and the sunlight is AM1.5G. The sphere is far smaller than the wavelength, and a value for a range is a mean over photon energy.", "r²SCAN puts the filled d bands of Au too high, so any transitions from them begin too low, in a true metal by some tenths of an eV.", "The lowest plasmon is taken as the first energy at which ε₁ rises through zero with an ε₂ under 2, or under 5 if that zero is sharp."], "structure": {"cell": {"a": 6.948, "c": 3.394}, "sites": [["Pd", "3f", 0.2757, 0, 0], ["Au", "3g", 0.6138, 0, 0.5], ["Ga", "1b", 0, 0, 0.5], ["Ga", "2c", "1/3", "2/3", 0]], "relaxed_in": "r²SCAN", "starting_structure": "a calculated one from the Alexandria database"}, "values": {"unscreened_plasma_energy_of_free_electrons_eV": 5.74, "least_unscreened_plasma_energy_over_polarisations_eV": 5.47, "polarisation_of_plasmon_and_onset": "along c", "lowest_plasmon_eV": null, "interband_onset_eV": null, "reflectance_percent": {"450 nm": 61, "550 nm": 62, "633 nm": 60, "650 nm": 60}, "permittivity_at_633_nm": {"ε1": -3.9, "ε2": 27}, "interband_ε2": {"0.5 eV": 25, "0.75 eV": 25, "1 eV": 15, "1.25 eV": 22, "1.5 eV": 28, "2 eV": 26, "3 eV": 11, "5 eV": 7.0}, "plasmonic_quality_−ε1/ε2_at_633_nm": 0.14, "colour_CIELAB": {"L*": 83, "a*": -2, "b*": 0, "C*": 2}, "sunlight_absorbed_by_an_opaque_piece_percent": 38, "daylight_through_a_10_nm_film_percent": 18, "width_of_hyperbolic_range_eV": 0.0, "absorption_of_a_small_sphere_in_water_um2_per_um3": {"400 to 700 nm": 15, "700 to 1350 nm": 5.4}, "mean_interband_ε2_from_800_to_2500_nm": 23}, "ground_state": {"method": "r²SCAN", "program": "dft", "energy_above_hull_meV_per_atom": 0, "magnetic_order": "none"}, "notes_on_the_results": {"notes": ["The free electrons' plasma energy is 5.74 eV (5.5 across c and 6.3 along c). The plasmon is given for light polarised along c, where the crystal conducts best. That polarisation's ε₁ first rises through zero at 1.14 eV, but with an ε₂ of 13 that is too damped to count as a plasmon. That polarisation has no plasmon up to 24 eV.", "Up to 8 eV, the mean ε₂ of the transitions between bands has a local peak of 30 at 1.7 eV. For light polarised along c, the ε₂ of the transitions between bands is already over 1 at 0.3 eV, the lowest energy that is looked at, so no onset is given.", "At 633 nm, by axis, ε is −6.5 + 31i across c and 1.2 + 20i along c. Depending on the polarisation, it reflects 64% across c and 52% along c, a contrast of 12 points.", "The absorption of a small sphere of it in water has no strong, clear peak between 0.5 and 5 eV, but rises to 65 μm² per μm³ by 5 eV. The sphere's plasmon needs ε₁ near −3.5 and a small ε₂.", "From 1.91 eV to 2.17 eV, ε₁ is negative for one polarisation and positive for another, and that is the widest of several such stretches. But to count as hyperbolic it has to be larger in size than ε₂ in both, and no such range is 0.05 eV wide. Within that stretch it comes nearest at 2.04 eV, where ε is −7.7 + 28i across c and 2.3 + 21i along c."]}, "run_times": {"this_property": ["r²SCAN single point with independent-particle optics (9 atoms, 637 k-points, 136 bands, k·p interpolation between the k-points): 1.8 min on 4 vCPUs (AMD EPYC)."]}}